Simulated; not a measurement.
{"formula": "CoBrF", "space_group": "C2/m", "property": "magnetic ground state among collinear orders", "method": {"name": "r²SCAN+U+rVV10 (U = 2.3 eV on Co)", "program": "dft", "known_error": "On oxides and halides with a U in our tests, it told rightly whether a magnet has a net moment or is an antiferromagnet in 158 of 184, missed measured ordered moments by 0.3 μB on average, and gave an order to 10 of 11 that really have none. Its competing phases and elements may have used any of our builds. Put on one zero, their energies agreed within 0.13 meV per atom in nine of ten, but about one magnetic run in fifty ended in another state."}, "notes": ["The moments are spins alone, and a site's is that within a sphere whose radius is about 0.4 of its atom's shortest bond.", "In our tests on five chlorides and bromides, the gap in r²SCAN with a U was up to 1.5 eV too narrow. We have tested no fluoride, whose gap may be several eV too narrow."], "caution": "Some of these results are doubtful; see the notes after them.", "values": {"magnetic_order": "antiferromagnetic", "kind_of_order_is_decided_in_this_method": true, "net_moment_μB_per_formula_unit": 0.0, "site_moments_μB": {"Co": [2.59, -2.59], "Br": [0.09, -0.09]}, "list_of_orders": [{"order": "the ground state's order (spins opposed in all of the Co–Co pairs at 3.22 Å, half at 5.52 Å, all at 6.05 Å and none at 6.07 Å)", "energy_meV_per_magnetic_atom": -4.7}, {"order": "spins opposed in all of the Co–Co pairs at 3.22 Å, half at 5.52 Å, none at 6.05 Å and none at 6.07 Å", "energy_meV_per_magnetic_atom": -4.5}, {"order": "spins opposed in half of the Co–Co pairs at 3.22 Å, half at 5.52 Å, half at 6.05 Å and half at 6.07 Å", "energy_meV_per_magnetic_atom": -3.7}, {"order": "spins opposed in half of the Co–Co pairs at 3.22 Å, none at 5.52 Å, half at 6.05 Å and half at 6.07 Å", "energy_meV_per_magnetic_atom": -3.6}, {"order": "parallel spins", "energy_meV_per_magnetic_atom": 0}]}, "structure": {"cell": {"a": 11.587, "b": 3.484, "c": 5.803, "beta": 110.23}, "sites": [["Co", "4i", 0.2517, 0, 0.2355], ["Br", "4i", 0.3938, 0, 0.6797], ["F", "4i", 0.1747, 0, 0.8617]], "relaxed_in": "r²SCAN+U+rVV10 (U = 2.3 eV on Co)", "starting_structure": "a calculated one from the Alexandria database"}, "ground_state": {"method": "r²SCAN+U+rVV10", "program": "dft", "energy_above_hull_meV_per_atom": 65}, "notes_on_the_results": {"notes": ["By their coarse meshes of k-points, the list's energies can be several meV off.", "Spins are opposed in all of the Co–Co pairs at 3.23 Å and in none at 3.48 Å.", "This is the lowest state found from 18 collinear starts. The list's distances and energies, per Co, are from rougher runs with fewer k-points, on the structure relaxed from parallel spins. With the two compared states relaxed and with the full k-points, this state lies 4.9 meV per Co below parallel spins. The list leaves out further states, from −2.8 up.", "The electrons with a U may settle in several states, and this is the lowest that a search found in this cell."]}}